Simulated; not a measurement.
{"formula": "Hg2(CN2)Cl2", "space_group": "P2_1/c", "property": "spin–orbit splittings at the band edges", "method": {"name": "r²SCAN with spin–orbit coupling", "program": "dft", "known_error": "In our tests on 11 semiconductors with no atom heavier than tellurium, r²SCAN's split-off energies were typically 5% under the measured ones (in Carrier and Wei, arXiv:cond-mat/0403409), while its gaps are usually too narrow, and its spin splittings have had only one test against measurement (Sakano et al., arXiv:1205.3005)."}, "notes": ["The bands, and so the gap, were made self-consistent with spin–orbit coupling, with no atom moved.", "The crystal has an inversion, which with time reversal keeps every level twofold, so no band's spins are split.", "The remaining notes are on the crystal's structure and ground state.", "The gap in r²SCAN is typically 20 to 30% too narrow, by our tests."], "structure": {"cell": {"a": 8.134, "b": 9.073, "c": 8.064, "beta": 106.48}, "sites": [["Hg", "2a", 0, 0, 0], ["Hg", "2c", 0, 0, 0.5], ["Hg", "4e", 0.3856, 0.182, 0.2661], ["C", "4e", 0.3672, 0.5875, 0.5813], ["N", "4e", 0.2663, 0.0096, 0.1031], ["N", "4e", 0.4698, 0.6723, 0.5543], ["Cl", "4e", 0.0146, 0.2486, 0.2463], ["Cl", "4e", 0.3022, 0.0176, 0.5692]], "relaxed_in": "r²SCAN", "starting_structure": "a measured one from the Crystallography Open Database"}, "values": {"r²SCAN_gap_without_the_coupling_eV": 2.24, "r²SCAN_gap_with_the_coupling_eV": 2.24, "valence_top_at": "Γ", "conduction_bottom_at": "Γ", "valence_spin_splitting_meV": 0, "valence_spin_splitting_coefficient_α_eV_Å": 0, "conduction_spin_splitting_meV": 0, "conduction_spin_splitting_coefficient_α_eV_Å": 0}, "ground_state": {"method": "r²SCAN", "program": "dft", "energy_above_hull_meV_per_atom": 296, "magnetic_order": "none"}, "notes_on_the_results": {"notes": ["Without the coupling, neither edge is a threefold level that lies clear of the other bands, so no split-off energy is given."]}, "run_times": {"this_property": ["r²SCAN+SOC single point with band energies (28 atoms, 16 k-points, with a search for the band edges over many further k-points): 76 s on 16 vCPUs (Intel Xeon)."]}}